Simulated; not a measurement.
{"material": "amorphous Zn₀.₆Al₀.₄O₁.₂ on GaN", "family": "amorphous insulators on GaN and silicon carbide", "design": {"channel": "GaN", "host": "Zn", "guest": "Al", "share": 0.4, "nitrogen": 0}, "what": "one cell of amorphous Zn₀.₆Al₀.₄O₁.₂", "formula": "Al24Zn36O72", "method": "Quenched from the melt with the learned potential PET-MAD, which also gave the vibrations, and relaxed with its cell in r²SCAN (our DFT code). The gap with vibrations is from one snapshot, so its difference from the gap at rest is noisy. A gap is at Γ. It passes over one filled level for every 20 anions, and up to as many empty ones that are spread over fewer than ten atoms. The optical permittivity is from r²SCAN in VASP.", "check_against_measurements": {"summary": "Barriers for holes were compared with 18 photoemission values from three groups, mostly of simple oxides on GaN. A change of insulator within one group's values was 0.63 eV off, against 1.03 eV for predicting no change, but among the metal oxides alone it was hardly better than predicting no change. Barriers for electrons failed the same check (1.6 eV off, no better than no change), and oxynitrides, the interface's own dipole and the other properties are unchecked.", "properties": {"barrier for holes": {"bar": "missed, with an error in a change of 0.63 eV, where 0.5 was allowed and predicting no change gives 1.03", "least_change_taken_as_resolved": "0.65 eV"}}, "failed": {"barrier for electrons": "an error in a change of 1.63 eV, against a bar of 0.50 and 1.60 for predicting no change"}}, "known_limit": "Against 12 measured cases on GaN and SiC, ten of this method's conduction edges were within about 0.8 eV, as often high as low. MgO's was about 3 eV too low, and that of an oxide of Al and Ti 1.5 eV too high. So a change in the barrier for electrons between insulators was no better than predicting none.", "caveats": ["By our own rule, a cell is partly crystallised if its cations' strongest Bragg peak is over half a perfect crystal's. Glassy ones have 0.15 to 0.4 of it, and some lie between.", "The hybrid's gaps of these glasses can miss those of real films by about 2 eV either way. Silica's is 9.9 eV against a measured 8.9 (Afanas'ev and Stesmans, 2000), and MgO's barriers on GaN are 2.3 eV for holes and 0.1 for electrons, against a measured 1.2 and 2.8 (Supardan and colleagues, 2019)."], "quench_ps": 14.7, "partly_crystallised": false, "density_g_cm3": 3.638, "optical_permittivity_zz": 2.848, "gap_ev": {"r2scan": 2.197, "hse06": 3.42, "dielectric_dependent_pbe0": 5.15, "dielectric_dependent_pbe0_with_vibrations": 4.819}, "cations": {"Al": {"anions_around": 4.125, "median_bond_angstrom": 1.776}, "Zn": {"anions_around": 3.694, "median_bond_angstrom": 1.943}}, "largest_force_left_ev_angstrom": 0.054, "structure_from_learned_potential": {"lattice_angstrom": [[12.387, 0.0, 0.0], [0.0, 12.387, 0.0], [0.0, 0.0, 12.387]], "sites_fractional": [["Zn", 0.5857, 0.5474, 0.4697], ["Al", 0.4016, 0.6312, 0.153], ["O", 0.5711, 0.348, 0.912], ["O", 0.2186, 0.3443, 0.488], ["O", 0.7173, 0.3595, 0.7436], ["O", 0.1259, 0.306, 0.696], ["Zn", 0.1256, 0.2166, 0.3397], ["Zn", 0.1685, 0.6285, 0.2566], ["Al", 0.3798, 0.2207, 0.3137], ["O", 0.5207, 0.8274, 0.6153], ["O", 0.4885, 0.3899, 0.6279], ["Al", 0.3372, 0.8858, 0.4154], ["O", 0.6898, 0.0156, 0.6799], ["Zn", 0.5213, 0.4441, 0.025], ["O", 0.2563, 0.6313, 0.1265], ["O", 0.9481, 0.3458, 0.1398], ["Zn", 0.1515, 0.8131, 0.4267], ["O", 0.5708, 0.3985, 0.4144], ["Al", 0.1938, 0.562, 0.7764], ["O", 0.752, 0.9457, 0.0951], ["O", 0.1309, 0.1646, 0.0292], ["O", 0.0633, 0.7545, 0.3139], ["O", 0.2345, 0.6716, 0.859], ["Al", 0.9569, 0.6556, 0.3142], ["O", 0.4449, 0.5686, 0.2696], ["O", 0.9194, 0.9301, 0.7533], ["O", 0.2235, 0.5459, 0.3747], ["Zn", 0.4342, 0.0628, 0.1217], ["Zn", 0.1717, 0.4344, 0.6003], ["O", 0.0958, 0.947, 0.9396], ["Zn", 0.7223, 0.4915, 0.6725], ["Zn", 0.3992, 0.6632, 0.8888], ["Al", 0.7698, 0.7326, 0.6335], ["O", 0.0882, 0.9929, 0.1824], ["O", 0.9089, 0.7121, 0.6447], ["Al", 0.643, 0.9982, 0.0208], ["Zn", 0.7956, 0.9768, 0.4123], ["Al", 0.4243, 0.5204, 0.654], ["Zn", 0.1842, 0.2126, 0.5692], ["Zn", 0.9934, 0.6069, 0.5784], ["O", 0.873, 0.9682, 0.2828], ["O", 0.3919, 0.9689, 0.7632], ["Zn", 0.7064, 0.9235, 0.8141], ["Al", 0.5227, 0.8635, 0.2392], ["O", 0.3621, 0.8269, 0.9349], ["Zn", 0.5507, 0.3356, 0.7558], ["Al", 0.8648, 0.1152, 0.9284], ["Al", 0.4304, 0.9308, 0.6337], ["O", 0.2572, 0.1504, 0.2855], ["Zn", 0.4984, 0.424, 0.2785], ["O", 0.2985, 0.9855, 0.1352], ["Zn", 0.347, 0.8524, 0.0871], ["O", 0.2943, 0.4883, 0.7024], ["O", 0.5269, 0.1767, 0.7602], ["Al", 0.2332, 0.4083, 0.3613], ["O", 0.442, 0.5759, 0.0229], ["O", 0.7279, 0.1929, 0.2063], ["O", 0.0751, 0.1476, 0.4601], ["O", 0.6407, 0.2335, 0.5768], ["O", 0.7065, 0.7853, 0.7484], ["O", 0.2209, 0.9445, 0.3583], ["Zn", 0.9613, 0.8549, 0.6238], ["O", 0.4488, 0.5828, 0.5296], ["Al", 0.0655, 0.0359, 0.0471], ["Zn", 0.8195, 0.0649, 0.17], ["Zn", 0.8192, 0.3074, 0.2219], ["Al", 0.5954, 0.114, 0.6493], ["Al", 0.0426, 0.9861, 0.8012], ["O", 0.3971, 0.0671, 0.9606], ["O", 0.8517, 0.2574, 0.9424], ["Zn", 0.0073, 0.2102, 0.7253], ["Al", 0.2163, 0.0193, 0.2423], ["O", 0.3295, 0.2403, 0.8545], ["O", 0.6801, 0.6189, 0.6212], ["O", 0.7176, 0.5686, 0.399], ["O", 0.8955, 0.9892, 0.5301], ["O", 0.174, 0.4704, 0.8881], ["Zn", 0.263, 0.148, 0.962], ["Zn", 0.5029, 0.1882, 0.918], ["O", 0.4527, 0.9324, 0.3489], ["O", 0.1581, 0.9055, 0.7486], ["O", 0.4319, 0.7672, 0.178], ["Zn", 0.7671, 0.842, 0.2012], ["Al", 0.4375, 0.9449, 0.8927], ["Al", 0.998, 0.4235, 0.2462], ["Zn", 0.2246, 0.3412, 0.8123], ["O", 0.5709, 0.3641, 0.1476], ["O", 0.3137, 0.9081, 0.5574], ["O", 0.2949, 0.7531, 0.3993], ["Zn", 0.9999, 0.8892, 0.2614], ["Zn", 0.517, 0.0626, 0.4214], ["O", 0.8038, 0.4109, 0.5517], ["O", 0.1161, 0.3604, 0.2913], ["Al", 0.0247, 0.0392, 0.5288], ["O", 0.541, 0.9515, 0.1284], ["Zn", 0.3641, 0.6162, 0.4027], ["O", 0.4733, 0.605, 0.7628], ["O", 0.2682, 0.1022, 0.6297], ["Zn", 0.6411, 0.9078, 0.5554], ["Zn", 0.8422, 0.0454, 0.673], ["O", 0.9371, 0.5815, 0.4387], ["O", 0.4788, 0.1738, 0.2224], ["O", 0.4509, 0.2084, 0.4382], ["Zn", 0.7266, 0.7216, 0.3807], ["O", 0.0683, 0.0659, 0.6629], ["Zn", 0.2106, 0.8346, 0.8725], ["O", 0.9312, 0.091, 0.0566], ["Zn", 0.9943, 0.2505, 0.0335], ["Al", 0.2009, 0.9734, 0.6305], ["O", 0.8659, 0.2004, 0.6568], ["O", 0.0215, 0.5612, 0.2287], ["Zn", 0.3695, 0.1336, 0.7374], ["Zn", 0.2164, 0.5636, 0.9991], ["O", 0.8495, 0.7311, 0.272], ["O", 0.6597, 0.0206, 0.4483], ["O", 0.6395, 0.8049, 0.2839], ["O", 0.0947, 0.9086, 0.5372], ["O", 0.8779, 0.4036, 0.3271], ["O", 0.1026, 0.5586, 0.6671], ["O", 0.7528, 0.805, 0.5123], ["O", 0.9835, 0.1128, 0.8487], ["Al", 0.5972, 0.2227, 0.1556], ["Al", 0.5293, 0.3067, 0.5093], ["O", 0.5957, 0.1429, 0.0363], ["Zn", 0.723, 0.3143, 0.9034], ["Al", 0.8259, 0.4853, 0.4309], ["O", 0.349, 0.3567, 0.298], ["O", 0.5741, 0.9302, 0.9122], ["Al", 0.7678, 0.2912, 0.6216], ["O", 0.4908, 0.0481, 0.5833], ["Zn", 0.5695, 0.7142, 0.7083], ["O", 0.7476, 0.0438, 0.9093]]}, "structure_after_r2scan": {"lattice_angstrom": [[12.513, 0.158, 0.089], [0.158, 12.36, -0.262], [0.089, -0.262, 12.265]], "sites_fractional": [["Zn", 0.5886, 0.5451, 0.4704], ["Al", 0.3965, 0.6315, 0.1547], ["O", 0.5694, 0.344, 0.9138], ["O", 0.2091, 0.3387, 0.4868], ["O", 0.7151, 0.3668, 0.7432], ["O", 0.1169, 0.3104, 0.6988], ["Zn", 0.1244, 0.2207, 0.3509], ["Zn", 0.1698, 0.6247, 0.2643], ["Al", 0.3805, 0.2211, 0.323], ["O", 0.5229, 0.8255, 0.6073], ["O", 0.4888, 0.3938, 0.631], ["Al", 0.3377, 0.8829, 0.4102], ["O", 0.6907, 0.0172, 0.6768], ["Zn", 0.5163, 0.4429, 0.0301], ["O", 0.2538, 0.6338, 0.1328], ["O", 0.9534, 0.3496, 0.1273], ["Zn", 0.1532, 0.8126, 0.4242], ["O", 0.5705, 0.3946, 0.4149], ["Al", 0.1909, 0.5689, 0.7778], ["O", 0.7495, 0.9418, 0.0974], ["O", 0.1319, 0.1635, 0.0341], ["O", 0.0569, 0.755, 0.3181], ["O", 0.2328, 0.6781, 0.8649], ["Al", 0.9559, 0.6534, 0.3123], ["O", 0.4389, 0.5664, 0.2685], ["O", 0.9246, 0.9374, 0.7574], ["O", 0.2186, 0.5453, 0.3865], ["Zn", 0.4367, 0.0668, 0.1235], ["Zn", 0.1701, 0.434, 0.605], ["O", 0.0932, 0.9476, 0.9425], ["Zn", 0.7238, 0.4953, 0.6715], ["Zn", 0.3982, 0.6684, 0.8903], ["Al", 0.7709, 0.7334, 0.6215], ["O", 0.0916, 0.999, 0.1885], ["O", 0.9087, 0.7168, 0.6362], ["Al", 0.643, 0.9926, 0.0222], ["Zn", 0.7995, 0.956, 0.417], ["Al", 0.4231, 0.5256, 0.654], ["Zn", 0.1793, 0.2108, 0.5735], ["Zn", 0.9959, 0.6048, 0.5735], ["O", 0.8734, 0.9569, 0.2804], ["O", 0.395, 0.9729, 0.7611], ["Zn", 0.706, 0.9254, 0.8091], ["Al", 0.5253, 0.8597, 0.2365], ["O", 0.3655, 0.8325, 0.9313], ["Zn", 0.5462, 0.3403, 0.7591], ["Al", 0.8612, 0.113, 0.9359], ["Al", 0.4322, 0.9311, 0.6291], ["O", 0.2604, 0.1515, 0.2973], ["Zn", 0.4945, 0.423, 0.2826], ["O", 0.301, 0.9928, 0.133], ["Zn", 0.3613, 0.8593, 0.0869], ["O", 0.2929, 0.4983, 0.6985], ["O", 0.5243, 0.1799, 0.7595], ["Al", 0.2292, 0.4073, 0.3641], ["O", 0.4354, 0.5745, 0.0207], ["O", 0.731, 0.1962, 0.208], ["O", 0.0708, 0.1449, 0.463], ["O", 0.6409, 0.2329, 0.5772], ["O", 0.7069, 0.7872, 0.74], ["O", 0.2222, 0.9421, 0.3555], ["Zn", 0.9662, 0.8553, 0.6266], ["O", 0.4498, 0.583, 0.5291], ["Al", 0.0657, 0.039, 0.0539], ["Zn", 0.8175, 0.06, 0.1761], ["Zn", 0.8269, 0.3058, 0.203], ["Al", 0.5954, 0.1147, 0.6464], ["Al", 0.046, 0.9933, 0.8048], ["O", 0.4018, 0.0744, 0.9612], ["O", 0.8388, 0.2548, 0.9533], ["Zn", 0.0013, 0.2141, 0.7283], ["Al", 0.2199, 0.0229, 0.2456], ["O", 0.3158, 0.2421, 0.8557], ["O", 0.6834, 0.6189, 0.6119], ["O", 0.7162, 0.5592, 0.3904], ["O", 0.8995, 0.9834, 0.5322], ["O", 0.1692, 0.4798, 0.8879], ["Zn", 0.2645, 0.1497, 0.9664], ["Zn", 0.5173, 0.1811, 0.9183], ["O", 0.4533, 0.9298, 0.3484], ["O", 0.1646, 0.9143, 0.7517], ["O", 0.4331, 0.7656, 0.1773], ["Zn", 0.7733, 0.8358, 0.1979], ["Al", 0.4392, 0.9479, 0.8899], ["Al", 0.0024, 0.4204, 0.2411], ["Zn", 0.2102, 0.3415, 0.8199], ["O", 0.5667, 0.3614, 0.1482], ["O", 0.3164, 0.9063, 0.5548], ["O", 0.2947, 0.7504, 0.391], ["Zn", 0.0096, 0.893, 0.2621], ["Zn", 0.5209, 0.0618, 0.4174], ["O", 0.8023, 0.4074, 0.5472], ["O", 0.1184, 0.3572, 0.2885], ["Al", 0.0247, 0.038, 0.5319], ["O", 0.537, 0.9452, 0.125], ["Zn", 0.3606, 0.6122, 0.4077], ["O", 0.4753, 0.6121, 0.7614], ["O", 0.2674, 0.1029, 0.63], ["Zn", 0.6376, 0.9066, 0.5459], ["Zn", 0.8407, 0.0456, 0.6759], ["O", 0.932, 0.5802, 0.4359], ["O", 0.4835, 0.1733, 0.231], ["O", 0.4513, 0.2085, 0.4461], ["Zn", 0.7227, 0.7098, 0.3673], ["O", 0.067, 0.0702, 0.6669], ["Zn", 0.2093, 0.8406, 0.8772], ["O", 0.9296, 0.0897, 0.0624], ["Zn", 0.9969, 0.2479, 0.0191], ["Al", 0.2038, 0.9746, 0.6307], ["O", 0.8625, 0.201, 0.6606], ["O", 0.0285, 0.5571, 0.229], ["Zn", 0.3674, 0.1372, 0.739], ["Zn", 0.2158, 0.572, 0.0005], ["O", 0.8465, 0.7168, 0.2611], ["O", 0.6627, 0.0153, 0.4393], ["O", 0.6418, 0.7998, 0.2755], ["O", 0.099, 0.9087, 0.5404], ["O", 0.884, 0.3973, 0.3208], ["O", 0.0975, 0.5621, 0.671], ["O", 0.753, 0.8026, 0.4998], ["O", 0.9841, 0.123, 0.8583], ["Al", 0.5995, 0.2223, 0.162], ["Al", 0.5311, 0.3075, 0.5114], ["O", 0.5958, 0.1364, 0.0428], ["Zn", 0.7218, 0.3179, 0.8976], ["Al", 0.8264, 0.4802, 0.4262], ["O", 0.3493, 0.3567, 0.3054], ["O", 0.5747, 0.9312, 0.9082], ["Al", 0.7664, 0.2916, 0.6193], ["O", 0.4943, 0.0452, 0.5807], ["Zn", 0.5704, 0.7167, 0.7028], ["O", 0.7489, 0.0393, 0.9119]]}, "run_times": ["r²SCAN and HSE06 on the channel's crystal in our DFT code (4 atoms): 11 s on 16 vCPUs (Intel Xeon).", "melt, quench and vibrations of the glass with PET-MAD, 6 runs (132 atoms): 1,769 to 4,527 s each on 4 vCPUs (AMD EPYC, Intel Xeon).", "r²SCAN relaxation of the glass in our DFT code, 6 runs (132 atoms): 262 to 813 s each on 16 vCPUs (Intel Xeon).", "levels of the glass in our DFT code, once with HSE06 and twice with dielectric-dependent PBE0, 6 runs (132 atoms): 365 to 1,210 s each on 16 vCPUs (AMD EPYC, Intel Xeon).", "melt and quench of the insulator on the channel with PET-MAD, 10 runs (320 atoms): 1,174 to 2,878 s each on 16 vCPUs (AMD EPYC, Intel Xeon).", "r²SCAN relaxation of the stack in our DFT code, 10 runs (410 atoms): 334 to 1,357 s each on 16 vCPUs (Intel Xeon)."]}